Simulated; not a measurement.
{"formula": "Ti3Zn2Al2", "space_group": "Immm", "property": "Bader charges", "method": {"name": "r²SCAN, with Bader's analysis of the density", "program": "our DFT code", "known_error": "In our tests on over 100 crystals, our DFT code's and VASP's mean charges of an element differed by 0.01 e in the median, and by about 0.3 e at most, in perchlorates, where our DFT code's match a calculation with all the electrons."}, "notes": ["Sites are numbered by element in the order of the structure's list, and are given only where an element's atoms differ by 0.05 e or more.", "A Bader charge is not an oxidation state: in a salt it's usually smaller, and in an alloy it also counts how the atoms share the space.", "Our own script averages the atoms' charges, and gives any maximum of the density on a bond between two like atoms of a non-metal or metalloid to those atoms.", "Electrons between the atoms, as in an electride, count as an atom's unless the density has a maximum there."], "caution": "The crystal's structure or ground state is in some doubt; see the notes after the results.", "structure": {"cell": {"a": 2.969, "b": 4.165, "c": 17.877}, "sites": [["Ti", "2a", 0, 0, 0], ["Ti", "4j", 0.5, 0, 0.2945], ["Zn", "4i", 0, 0, 0.4328], ["Al", "4j", 0.5, 0, 0.1416]], "relaxed_in": "r²SCAN", "starting_structure": "a calculated one from the Alexandria database"}, "values": {"mean_charges_e": {"Ti": 0.95, "Zn": -1.21, "Al": -0.22}, "charges_of_unlike_sites_e": {"Ti1": 1.15, "Ti2": 0.85}, "mean_basin_volumes_Å3": {"Ti": 12.9, "Zn": 19.3, "Al": 16.7}}, "ground_state": {"method": "r²SCAN", "program": "our DFT code", "energy_above_hull_meV_per_atom": 46, "magnetic_order": "antiferromagnetic"}, "notes_on_the_results": {"notes": ["The remaining notes are on the crystal's structure and ground state.", "Another structure of this formula, one from Alexandria in space group Cmmm, lies 33 meV per atom below the crystal.", "Only some starts reach its moments, and DFT often gives such a metal moments that the real one lacks, so this one's may not be real.", "In its magnetic order, a distortion strains the crystal by up to 1.3% and shifts atoms by up to 0.08 Å, which is averaged out in the structure that is given."]}, "run_times": {"this_property": ["Our DFT code, r²SCAN single point with Bader charges (14 atoms, 480 k-points, spin-polarised): 2.6 min on 16 vCPUs (Intel Xeon)."]}}